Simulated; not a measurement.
{"formula": "RuSe", "space_group": "P4/nmm", "property": "band gap", "method": {"name": "HSE06, without phonons or spin–orbit coupling", "program": "dft", "known_error": "In our tests HSE06 closed several narrow gaps, of up to 0.3 eV, and an optical one of 0.75 eV. A zero can also be false where the real crystal has a lower symmetry."}, "notes": ["The calculation keeps the crystal's symmetry, so it could miss a gap that needs orbitals or charges to order, or atoms to pair."], "values": {"band_gap_eV": 0.0}, "structure": {"origin_choice": 2, "cell": {"a": 3.952, "c": 5.248}, "sites": [["Ru", "2a", 0.75, 0.25, 0], ["Se", "2c", 0.25, 0.25, 0.2614]], "relaxed_in": "r²SCAN+rVV10", "starting_structure": "a calculated one from the Alexandria database"}, "ground_state": {"method": "r²SCAN+rVV10", "program": "dft", "energy_above_hull_meV_per_atom": 177, "band_gap_eV": 0.0, "magnetic_order": "none"}, "run_times": {"this_property": ["HSE06 single point with band energies (4 atoms, 245 k-points, bands at 6 k-points): 21 s on 16 vCPUs (Intel Xeon).", "HSE06 single point (4 atoms, 245 k-points): 16 s on 16 vCPUs (Intel Xeon).", "Together these used 9.9 vCPU-minutes."]}}